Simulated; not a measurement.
{"material": "amorphous Sm₀.₈Si₀.₂O₁.₃₇N₀.₁₅ on Ge", "family": "amorphous insulators on silicon, germanium and other cubic channels", "design": {"channel": "Ge", "host": "Sm", "guest": "Si", "share": 0.2, "nitrogen": 0.1}, "what": "one periodic stack of amorphous Sm₀.₈Si₀.₂O₁.₃₇N₀.₁₅ and Ge(001), with two interfaces", "formula": "Sm39Ge88N9O81Si10", "method": "A stack is periodic, with two abrupt interfaces on Ge(001), and has no native oxide, interlayer, hydrogen or fixed charge. The insulator has just enough extra anions to take the electrons of the faces' cut bonds. The insulator was melted and quenched between the faces by the learned potential PET-MAD, with every mass set to 25 u, under restraints that keep the channel whole, its back bonds free of anions, the anions apart and the film unpolarised. Then r²SCAN relaxed it for up to about eight steps at one k-point, with the channel's inner planes held, and lined up the two sides by the potentials at their atoms. The insulator's edges are medians over 6 cells of the glass alone, which PET-MAD quenched and r²SCAN relaxed. They are from PBE0 with 1/ε∞ of exact exchange, in one snapshot of PET-MAD's zero-point and 300 K vibrations. The channel's edges are HSE06's at r²SCAN's lattice, with the valence edge raised as spin–orbit coupling raises r²SCAN's. The code is our DFT code, but for the channel's lattice and spin–orbit shift and the glass's ε∞, which are VASP's.", "check_against_measurements": {"summary": "This method failed its check, against internal photoemission from one group on 12 channels and photoemission from seven groups on silicon. Between channels, a change in the insulator's conduction edge over the channel's valence edge was 0.68 eV off (root mean square), where 0.5 was allowed and predicting no change gives 0.70. A change of insulator was 0.69 eV off for electrons, against 0.64, and 0.87 for holes, against 0.92. Without silica, both were about twice as far off as predicting no change. Against internal photoemission, the conduction edges of insulators other than silica lay 0.5 eV too low on silicon, on average, and 0.5 eV too high on germanium. Barriers for holes were 0.7 eV too high on average, and Al₂O₃'s and HfO₂'s on silicon 0.9 to 2.3 eV too high. Nine of the alloy channels weren't compared, SiGe among them. The channel's gap, which the barrier for electrons subtracts, is unchecked, as are the density, the permittivity and the bonds.", "properties": {}}, "known_limit": "Where our DFT code holds a lanthanide's 4f shell in the core, it uses pslibrary's PAW files with an added f projector. That projector was set by agreement with VASP, so a repeat in VASP isn't wholly independent.", "caveats": ["The potential feels no long-range field, and it sets where the ions near the interface end up, and so the interface's dipole. Melting eight pairs again in r²SCAN moved their mean barriers by up to 0.7 eV, and the standard errors leave that out.", "A stack has a gap if r²SCAN gives it over 0.3 eV at its one k-point. The others are averaged in, and the mean is unsound if they are the majority.", "The learned potential treated Sm as Y. DFT has Sm with its 4f shell in the core, so the edges leave out any 4f levels.", "By our own rule, a cell is partly crystallised if its cations' strongest Bragg peak is over half a perfect crystal's. Glassy ones have 0.15 to 0.4 of it, and some lie between.", "The hybrid's gaps of these glasses can miss those of real films by about 2 eV either way. Silica's is 9.9 eV against a measured 8.9 (Afanas'ev and Stesmans, 2000)."], "this_stack": {"electron_barrier_ev": 2.051, "hole_barrier_ev": 2.146, "r2scan_gap_at_one_k_point_ev": 0.779}, "mean_of_all_stacks": {"electron_barrier_ev": 2.37, "hole_barrier_ev": 1.825, "percent_with_a_gap": 80.0}, "partly_crystallised": false, "strongest_bragg_peak_of_the_cations": 0.224, "mean_atom_of_the_channel_faces": {"bonds_to_insulator_anions": 2.062, "bonds_to_insulator_cations": 0.0, "bonds_along_the_face": 0.0, "share_with_under_four_bonds": 0.0}, "largest_force_left_ev_angstrom": 0.06, "quench_ps": 13.8, "structure_from_learned_potential": {"lattice_angstrom": [[11.361, 0.0, 0.0], [0.0, 11.361, 0.0], [0.0, 0.0, 31.795]], "sites_fractional": [["Ge", 0.015, 0.0143, 0.4604], ["Ge", 0.2571, 0.2068, 0.4513], ["Ge", 0.9833, 0.4844, 0.4439], ["Ge", 0.2613, 0.7824, 0.4421], ["Ge", 0.4937, 0.9664, 0.4485], ["Ge", 0.7727, 0.2688, 0.4508], ["Ge", 0.4999, 0.501, 0.4465], ["Ge", 0.7009, 0.7188, 0.4455], ["Ge", 0.1377, 0.3643, 0.4073], ["Ge", 0.3862, 0.1098, 0.4016], ["Ge", 0.1136, 0.8893, 0.4029], ["Ge", 0.3712, 0.6257, 0.4022], ["Ge", 0.6244, 0.3686, 0.4044], ["Ge", 0.8818, 0.1221, 0.4079], ["Ge", 0.6186, 0.863, 0.3978], ["Ge", 0.8672, 0.6287, 0.4038], ["Ge", 0.003, 0.2475, 0.3604], ["Ge", 0.2485, 0.999, 0.357], ["Ge", 0.9971, 0.7519, 0.3593], ["Ge", 0.2463, 0.4981, 0.359], ["Ge", 0.5007, 0.2481, 0.3585], ["Ge", 0.7516, 0.0012, 0.3603], ["Ge", 0.4927, 0.7441, 0.355], ["Ge", 0.7473, 0.4981, 0.3587], ["Ge", 0.125, 0.125, 0.3126], ["Ge", 0.375, 0.375, 0.3126], ["Ge", 0.125, 0.625, 0.3126], ["Ge", 0.375, 0.875, 0.3126], ["Ge", 0.625, 0.125, 0.3126], ["Ge", 0.875, 0.375, 0.3126], ["Ge", 0.625, 0.625, 0.3126], ["Ge", 0.875, 0.875, 0.3126], ["Ge", 0.0, 0.0, 0.268], ["Ge", 0.25, 0.25, 0.268], ["Ge", 0.0, 0.5, 0.268], ["Ge", 0.25, 0.75, 0.268], ["Ge", 0.5, 0.0, 0.268], ["Ge", 0.75, 0.25, 0.268], ["Ge", 0.5, 0.5, 0.268], ["Ge", 0.75, 0.75, 0.268], ["Ge", 0.125, 0.375, 0.2233], ["Ge", 0.375, 0.125, 0.2233], ["Ge", 0.125, 0.875, 0.2233], ["Ge", 0.375, 0.625, 0.2233], ["Ge", 0.625, 0.375, 0.2233], ["Ge", 0.875, 0.125, 0.2233], ["Ge", 0.625, 0.875, 0.2233], ["Ge", 0.875, 0.625, 0.2233], ["Ge", 0.0, 0.25, 0.1787], ["Ge", 0.25, 0.0, 0.1787], ["Ge", 0.0, 0.75, 0.1787], ["Ge", 0.25, 0.5, 0.1787], ["Ge", 0.5, 0.25, 0.1787], ["Ge", 0.75, 0.0, 0.1787], ["Ge", 0.5, 0.75, 0.1787], ["Ge", 0.75, 0.5, 0.1787], ["Ge", 0.125, 0.125, 0.134], ["Ge", 0.375, 0.375, 0.134], ["Ge", 0.125, 0.625, 0.134], ["Ge", 0.375, 0.875, 0.134], ["Ge", 0.625, 0.125, 0.134], ["Ge", 0.875, 0.375, 0.134], ["Ge", 0.625, 0.625, 0.134], ["Ge", 0.875, 0.875, 0.134], ["Ge", 0.9954, 0.0066, 0.0888], ["Ge", 0.2544, 0.2446, 0.0878], ["Ge", 0.0079, 0.4955, 0.0874], ["Ge", 0.251, 0.7519, 0.0888], ["Ge", 0.5012, 0.004, 0.089], ["Ge", 0.7551, 0.2456, 0.0877], ["Ge", 0.5066, 0.5025, 0.0897], ["Ge", 0.7569, 0.7401, 0.0874], ["Ge", 0.1372, 0.3717, 0.0426], ["Ge", 0.3934, 0.1385, 0.0407], ["Ge", 0.1343, 0.8928, 0.0468], ["Ge", 0.3864, 0.6312, 0.0468], ["Ge", 0.6431, 0.3886, 0.0454], ["Ge", 0.8854, 0.1339, 0.0392], ["Ge", 0.6244, 0.8707, 0.0482], ["Ge", 0.8958, 0.6238, 0.0389], ["Ge", 0.0163, 0.2702, 0.9857], ["Ge", 0.279, 0.9933, 0.9994], ["Ge", 0.0078, 0.7812, 0.9995], ["Ge", 0.2869, 0.4901, 0.0033], ["Ge", 0.5042, 0.2983, 0.9985], ["Ge", 0.7631, 0.9702, 0.003], ["Ge", 0.4921, 0.7704, 0.9996], ["Ge", 0.7942, 0.4744, 0.9935], ["O", 0.0835, 0.0919, 0.6794], ["Sm", 0.0083, 0.608, 0.8275], ["O", 0.7399, 0.95, 0.5542], ["O", 0.8699, 0.0326, 0.8841], ["O", 0.8069, 0.3, 0.7562], ["Sm", 0.1422, 0.1502, 0.9075], ["Sm", 0.7991, 0.7946, 0.5915], ["O", 0.1341, 0.8164, 0.6979], ["Sm", 0.0493, 0.9668, 0.6275], ["O", 0.7764, 0.8264, 0.7982], ["O", 0.8604, 0.9345, 0.638], ["Sm", 0.6757, 0.6923, 0.8397], ["Sm", 0.9028, 0.8608, 0.9097], ["Sm", 0.2272, 0.5405, 0.5095], ["O", 0.8649, 0.6745, 0.5411], ["O", 0.9872, 0.5123, 0.9011], ["O", 0.3521, 0.6146, 0.902], ["Sm", 0.5738, 0.0899, 0.7359], ["Sm", 0.3688, 0.9867, 0.5366], ["Sm", 0.7482, 0.8965, 0.6885], ["O", 0.0837, 0.7442, 0.777], ["Sm", 0.1616, 0.2891, 0.6827], ["Sm", 0.8396, 0.1157, 0.5489], ["O", 0.8981, 0.4899, 0.607], ["O", 0.6826, 0.9771, 0.9522], ["O", 0.0502, 0.9633, 0.7559], ["O", 0.4545, 0.3193, 0.5661], ["O", 0.3865, 0.159, 0.7339], ["O", 0.3587, 0.858, 0.9835], ["O", 0.5958, 0.2762, 0.7118], ["O", 0.8104, 0.3481, 0.8879], ["Sm", 0.9405, 0.3032, 0.6179], ["O", 0.2097, 0.584, 0.9674], ["N", 0.5451, 0.978, 0.5024], ["O", 0.0049, 0.7872, 0.5983], ["O", 0.0217, 0.4318, 0.7911], ["O", 0.2594, 0.8602, 0.8659], ["O", 0.3237, 0.9143, 0.7718], ["O", 0.8767, 0.3475, 0.9749], ["Sm", 0.1244, 0.1978, 0.5429], ["Sm", 0.6437, 0.3642, 0.8456], ["Sm", 0.0253, 0.7661, 0.5284], ["Sm", 0.1344, 0.2882, 0.8087], ["O", 0.7444, 0.2077, 0.4994], ["O", 0.6043, 0.2324, 0.9606], ["O", 0.5226, 0.4711, 0.6362], ["O", 0.2293, 0.3082, 0.8745], ["Si", 0.328, 0.0872, 0.6218], ["N", 0.9937, 0.9704, 0.5136], ["O", 0.0347, 0.5395, 0.4936], ["Si", 0.8049, 0.7402, 0.759], ["Sm", 0.9419, 0.1427, 0.7269], ["O", 0.3702, 0.5858, 0.5656], ["N", 0.597, 0.6163, 0.4692], ["Sm", 0.9265, 0.4634, 0.733], ["O", 0.6818, 0.7324, 0.7317], ["N", 0.4108, 0.4145, 0.9748], ["O", 0.9989, 0.7931, 0.8576], ["O", 0.124, 0.3179, 0.9473], ["Sm", 0.3723, 0.6016, 0.8302], ["O", 0.7233, 0.475, 0.7109], ["O", 0.6792, 0.4685, 0.5547], ["O", 0.2321, 0.0636, 0.5832], ["Sm", 0.4721, 0.7935, 0.7504], ["O", 0.5709, 0.0056, 0.7969], ["O", 0.7356, 0.8267, 0.4848], ["Sm", 0.6026, 0.6048, 0.6759], ["Sm", 0.621, 0.3403, 0.5984], ["O", 0.7699, 0.228, 0.6004], ["O", 0.9692, 0.3081, 0.546], ["O", 0.3519, 0.8961, 0.4671], ["O", 0.9813, 0.1473, 0.9499], ["Sm", 0.4123, 0.9468, 0.8345], ["O", 0.3381, 0.3379, 0.8064], ["O", 0.5147, 0.9495, 0.8978], ["Si", 0.65, 0.8851, 0.5212], ["N", 0.4768, 0.3356, 0.8818], ["O", 0.7706, 0.053, 0.7257], ["O", 0.3718, 0.1377, 0.8567], ["O", 0.1039, 0.1076, 0.8415], ["O", 0.0624, 0.5592, 0.6958], ["O", 0.3683, 0.622, 0.7613], ["O", 0.1994, 0.7265, 0.4889], ["Sm", 0.8005, 0.1806, 0.9234], ["O", 0.2568, 0.6224, 0.6349], ["O", 0.3153, 0.222, 0.6382], ["Sm", 0.2485, 0.6235, 0.7068], ["Sm", 0.2585, 0.772, 0.9269], ["Sm", 0.5086, 0.5354, 0.9241], ["Si", 0.2815, 0.6797, 0.5884], ["Sm", 0.1772, 0.4782, 0.9097], ["O", 0.5519, 0.935, 0.6977], ["O", 0.1574, 0.6433, 0.5645], ["O", 0.3314, 0.8122, 0.5858], ["O", 0.0684, 0.7876, 0.9478], ["O", 0.4393, 0.715, 0.6856], ["O", 0.7597, 0.5238, 0.9395], ["N", 0.7156, 0.83, 0.8855], ["Sm", 0.5106, 0.1467, 0.9089], ["Sm", 0.551, 0.5938, 0.5369], ["O", 0.6605, 0.7604, 0.6408], ["O", 0.1343, 0.2087, 0.7485], ["O", 0.1861, 0.559, 0.8458], ["O", 0.9018, 0.8013, 0.7258], ["O", 0.5968, 0.3915, 0.7784], ["Sm", 0.2366, 0.0321, 0.7248], ["Sm", 0.4686, 0.864, 0.6399], ["O", 0.2473, 0.0355, 0.9474], ["O", 0.8077, 0.5579, 0.8574], ["O", 0.4498, 0.0386, 0.5991], ["O", 0.1205, 0.1399, 0.4706], ["Si", 0.3631, 0.2842, 0.8543], ["Si", 0.6141, 0.8661, 0.9222], ["Sm", 0.8676, 0.4793, 0.5372], ["O", 0.8543, 0.6166, 0.7748], ["O", 0.1306, 0.3946, 0.6254], ["Si", 0.8483, 0.4837, 0.8986], ["O", 0.6652, 0.1624, 0.8703], ["O", 0.9654, 0.3062, 0.6891], ["O", 0.5994, 0.7778, 0.5516], ["Si", 0.0464, 0.8264, 0.7375], ["O", 0.8616, 0.3989, 0.4657], ["O", 0.0011, 0.1222, 0.5917], ["Sm", 0.3325, 0.4202, 0.6169], ["Sm", 0.0501, 0.5857, 0.6273], ["Sm", 0.1122, 0.911, 0.8241], ["O", 0.8755, 0.8675, 0.9833], ["Sm", 0.4186, 0.3412, 0.742], ["Si", 0.3748, 0.3274, 0.5235], ["O", 0.4949, 0.7621, 0.8193], ["Si", 0.6864, 0.3589, 0.7386], ["O", 0.3028, 0.4263, 0.6958], ["N", 0.5578, 0.7444, 0.9483], ["N", 0.4139, 0.4484, 0.4927], ["Sm", 0.7272, 0.9899, 0.8385], ["N", 0.3316, 0.1943, 0.5031], ["O", 0.561, 0.5461, 0.8576], ["O", 0.2454, 0.3717, 0.5453], ["O", 0.3111, 0.9899, 0.6597]]}, "structure_after_r2scan": {"lattice_angstrom": [[11.361, 0.0, 0.0], [0.0, 11.361, 0.0], [0.0, 0.0, 31.795]], "sites_fractional": [["Ge", 0.0111, 0.0162, 0.4528], ["Ge", 0.2549, 0.2068, 0.4457], ["Ge", 0.9799, 0.4813, 0.4387], ["Ge", 0.2587, 0.7833, 0.4386], ["Ge", 0.4954, 0.9657, 0.4445], ["Ge", 0.7648, 0.2666, 0.4437], ["Ge", 0.5011, 0.4985, 0.4455], ["Ge", 0.7009, 0.7086, 0.4449], ["Ge", 0.1385, 0.3651, 0.4048], ["Ge", 0.3886, 0.1099, 0.3991], ["Ge", 0.1139, 0.888, 0.3994], ["Ge", 0.3724, 0.6243, 0.402], ["Ge", 0.6193, 0.3702, 0.4011], ["Ge", 0.8766, 0.1213, 0.4038], ["Ge", 0.6217, 0.8562, 0.3973], ["Ge", 0.8674, 0.6273, 0.4014], ["Ge", 0.0019, 0.247, 0.3586], ["Ge", 0.2499, 0.9994, 0.3552], ["Ge", 0.9966, 0.7506, 0.3571], ["Ge", 0.2476, 0.4993, 0.3577], ["Ge", 0.4995, 0.2481, 0.3559], ["Ge", 0.749, 0.9975, 0.3583], ["Ge", 0.492, 0.7436, 0.3542], ["Ge", 0.7456, 0.4979, 0.3569], ["Ge", 0.125, 0.125, 0.3126], ["Ge", 0.375, 0.375, 0.3126], ["Ge", 0.125, 0.625, 0.3126], ["Ge", 0.375, 0.875, 0.3126], ["Ge", 0.625, 0.125, 0.3126], ["Ge", 0.875, 0.375, 0.3126], ["Ge", 0.625, 0.625, 0.3126], ["Ge", 0.875, 0.875, 0.3126], ["Ge", 0.0, 0.0, 0.268], ["Ge", 0.25, 0.25, 0.268], ["Ge", 0.0, 0.5, 0.268], ["Ge", 0.25, 0.75, 0.268], ["Ge", 0.5, 0.0, 0.268], ["Ge", 0.75, 0.25, 0.268], ["Ge", 0.5, 0.5, 0.268], ["Ge", 0.75, 0.75, 0.268], ["Ge", 0.125, 0.375, 0.2233], ["Ge", 0.375, 0.125, 0.2233], ["Ge", 0.125, 0.875, 0.2233], ["Ge", 0.375, 0.625, 0.2233], ["Ge", 0.625, 0.375, 0.2233], ["Ge", 0.875, 0.125, 0.2233], ["Ge", 0.625, 0.875, 0.2233], ["Ge", 0.875, 0.625, 0.2233], ["Ge", 0.0, 0.25, 0.1787], ["Ge", 0.25, 0.0, 0.1787], ["Ge", 0.0, 0.75, 0.1787], ["Ge", 0.25, 0.5, 0.1787], ["Ge", 0.5, 0.25, 0.1787], ["Ge", 0.75, 0.0, 0.1787], ["Ge", 0.5, 0.75, 0.1787], ["Ge", 0.75, 0.5, 0.1787], ["Ge", 0.125, 0.125, 0.134], ["Ge", 0.375, 0.375, 0.134], ["Ge", 0.125, 0.625, 0.134], ["Ge", 0.375, 0.875, 0.134], ["Ge", 0.625, 0.125, 0.134], ["Ge", 0.875, 0.375, 0.134], ["Ge", 0.625, 0.625, 0.134], ["Ge", 0.875, 0.875, 0.134], ["Ge", 0.9934, 0.006, 0.0894], ["Ge", 0.2514, 0.2466, 0.0896], ["Ge", 0.0071, 0.4935, 0.0884], ["Ge", 0.2481, 0.7551, 0.0896], ["Ge", 0.5015, 0.0021, 0.0913], ["Ge", 0.7535, 0.2465, 0.0889], ["Ge", 0.5042, 0.5044, 0.0913], ["Ge", 0.7564, 0.7381, 0.0885], ["Ge", 0.1274, 0.3636, 0.0433], ["Ge", 0.3936, 0.139, 0.0458], ["Ge", 0.1306, 0.8948, 0.0463], ["Ge", 0.378, 0.6277, 0.0487], ["Ge", 0.6373, 0.3874, 0.048], ["Ge", 0.8764, 0.1286, 0.0402], ["Ge", 0.6173, 0.8641, 0.0508], ["Ge", 0.8907, 0.6178, 0.04], ["Ge", 0.0001, 0.2549, 0.9888], ["Ge", 0.2813, 0.0041, 0.0027], ["Ge", 0.9993, 0.7781, 0.0032], ["Ge", 0.2779, 0.4826, 0.0077], ["Ge", 0.4972, 0.2952, 0.0036], ["Ge", 0.7525, 0.9626, 0.0058], ["Ge", 0.4806, 0.7691, 0.0032], ["Ge", 0.784, 0.4677, 0.9962], ["O", 0.056, 0.106, 0.6779], ["Sm", 0.9789, 0.6025, 0.8284], ["O", 0.7306, 0.9372, 0.5522], ["O", 0.8504, 0.0235, 0.8841], ["O", 0.7761, 0.3033, 0.754], ["Sm", 0.1303, 0.1356, 0.9081], ["Sm", 0.7805, 0.7841, 0.5922], ["O", 0.1038, 0.8276, 0.6948], ["Sm", 0.043, 0.9605, 0.6268], ["O", 0.7649, 0.8429, 0.7979], ["O", 0.8487, 0.9241, 0.6388], ["Sm", 0.6534, 0.6806, 0.8355], ["Sm", 0.8839, 0.8508, 0.9123], ["Sm", 0.218, 0.5423, 0.5006], ["O", 0.8438, 0.661, 0.5406], ["O", 0.9611, 0.5183, 0.9045], ["O", 0.325, 0.6098, 0.9007], ["Sm", 0.5461, 0.105, 0.7354], ["Sm", 0.3613, 0.9875, 0.5317], ["Sm", 0.7222, 0.9037, 0.6879], ["O", 0.0585, 0.7405, 0.7728], ["Sm", 0.142, 0.2998, 0.6818], ["Sm", 0.8207, 0.1104, 0.5422], ["O", 0.8676, 0.4769, 0.6052], ["O", 0.6723, 0.9634, 0.954], ["O", 0.0155, 0.9641, 0.7539], ["O", 0.4351, 0.3135, 0.563], ["O", 0.3561, 0.1743, 0.732], ["O", 0.3527, 0.8646, 0.9886], ["O", 0.5675, 0.2978, 0.7061], ["O", 0.8008, 0.3377, 0.8915], ["Sm", 0.9211, 0.2871, 0.6166], ["O", 0.2054, 0.5801, 0.9718], ["N", 0.5462, 0.977, 0.4984], ["O", 0.9883, 0.7886, 0.5918], ["O", 0.9846, 0.433, 0.7877], ["O", 0.2191, 0.8913, 0.8765], ["O", 0.2786, 0.9125, 0.7764], ["O", 0.8638, 0.3405, 0.9781], ["Sm", 0.106, 0.1869, 0.5352], ["Sm", 0.63, 0.355, 0.8472], ["Sm", 0.0001, 0.7661, 0.5208], ["Sm", 0.1121, 0.3039, 0.8116], ["O", 0.7284, 0.218, 0.4931], ["O", 0.5944, 0.2287, 0.9649], ["O", 0.504, 0.4941, 0.6252], ["O", 0.2136, 0.3031, 0.8786], ["Si", 0.31, 0.0944, 0.6187], ["N", 0.9869, 0.9822, 0.5067], ["O", 0.0185, 0.5443, 0.4881], ["Si", 0.7795, 0.7504, 0.7602], ["Sm", 0.9169, 0.1547, 0.7293], ["O", 0.3462, 0.5922, 0.559], ["N", 0.6053, 0.6026, 0.4704], ["Sm", 0.8977, 0.4783, 0.7288], ["O", 0.6525, 0.7445, 0.7355], ["N", 0.397, 0.4023, 0.9789], ["O", 0.9815, 0.7845, 0.8585], ["O", 0.1004, 0.3077, 0.9493], ["Sm", 0.351, 0.5755, 0.828], ["O", 0.6943, 0.4885, 0.7128], ["O", 0.6592, 0.4371, 0.5535], ["O", 0.2206, 0.0707, 0.579], ["Sm", 0.4513, 0.81, 0.7519], ["O", 0.5352, 0.9887, 0.7926], ["O", 0.734, 0.8185, 0.4838], ["Sm", 0.5619, 0.6062, 0.6769], ["Sm", 0.5959, 0.322, 0.6026], ["O", 0.7481, 0.207, 0.5992], ["O", 0.9479, 0.2979, 0.5421], ["O", 0.3529, 0.8957, 0.4613], ["O", 0.9697, 0.1291, 0.9528], ["Sm", 0.3801, 0.9454, 0.8379], ["O", 0.3259, 0.3499, 0.8111], ["O", 0.5074, 0.945, 0.8973], ["Si", 0.6412, 0.8765, 0.5182], ["N", 0.4565, 0.3343, 0.8872], ["O", 0.7417, 0.0658, 0.7236], ["O", 0.3538, 0.1402, 0.8566], ["O", 0.0761, 0.1165, 0.8401], ["O", 0.0399, 0.563, 0.6903], ["O", 0.3583, 0.5895, 0.7569], ["O", 0.1891, 0.7375, 0.4852], ["Sm", 0.7801, 0.1703, 0.9283], ["O", 0.236, 0.6343, 0.6292], ["O", 0.3007, 0.2276, 0.6361], ["Sm", 0.2242, 0.6341, 0.7039], ["Sm", 0.2509, 0.7705, 0.932], ["Sm", 0.4875, 0.5279, 0.9264], ["Si", 0.2564, 0.6853, 0.5817], ["Sm", 0.1534, 0.4737, 0.9136], ["O", 0.5188, 0.9478, 0.6967], ["O", 0.1356, 0.6427, 0.5576], ["O", 0.3049, 0.8186, 0.5792], ["O", 0.0563, 0.7785, 0.9514], ["O", 0.4038, 0.7301, 0.6871], ["O", 0.7393, 0.5134, 0.9429], ["N", 0.6954, 0.8113, 0.8871], ["Sm", 0.4745, 0.142, 0.9183], ["Sm", 0.5389, 0.5793, 0.5401], ["O", 0.6275, 0.7623, 0.6413], ["O", 0.1157, 0.219, 0.7498], ["O", 0.1572, 0.5271, 0.8432], ["O", 0.876, 0.7938, 0.724], ["O", 0.5729, 0.3885, 0.7787], ["Sm", 0.209, 0.04, 0.724], ["Sm", 0.4425, 0.866, 0.6364], ["O", 0.2784, 0.0636, 0.9509], ["O", 0.7778, 0.5383, 0.8594], ["O", 0.4361, 0.0468, 0.5988], ["O", 0.1152, 0.141, 0.4602], ["Si", 0.3461, 0.2858, 0.8576], ["Si", 0.5981, 0.8558, 0.9238], ["Sm", 0.8411, 0.4633, 0.531], ["O", 0.8137, 0.6248, 0.7796], ["O", 0.1079, 0.3953, 0.6198], ["Si", 0.8265, 0.4754, 0.9019], ["O", 0.638, 0.1598, 0.8744], ["O", 0.9406, 0.3167, 0.6888], ["O", 0.5798, 0.7757, 0.5482], ["Si", 0.0183, 0.8282, 0.7351], ["O", 0.8601, 0.3912, 0.4575], ["O", 0.9849, 0.1105, 0.5868], ["Sm", 0.308, 0.4258, 0.6103], ["Sm", 0.0228, 0.5831, 0.6198], ["Sm", 0.0819, 0.9179, 0.8231], ["O", 0.8647, 0.86, 0.988], ["Sm", 0.3913, 0.3654, 0.7417], ["Si", 0.3629, 0.3229, 0.5189], ["O", 0.4616, 0.7536, 0.8209], ["Si", 0.6587, 0.3673, 0.7373], ["O", 0.2864, 0.4414, 0.688], ["N", 0.5311, 0.7418, 0.9502], ["N", 0.4102, 0.4422, 0.4892], ["Sm", 0.6906, 0.9846, 0.8429], ["N", 0.3257, 0.1896, 0.4975], ["O", 0.5367, 0.5364, 0.8576], ["O", 0.2312, 0.3694, 0.5379], ["O", 0.2783, 0.9961, 0.6552]]}, "definitions": "The barrier for holes is the channel's valence edge less the insulator's, and that for electrons is the insulator's conduction edge less the channel's. By our own rule, the glass's valence edge passes over one filled level for every 20 anions, which in oxides usually puts it 0.2 to 0.7 eV under the highest, and with nitrogen can put it further. Its conduction edge passes over up to as many empty levels that are spread over fewer than ten atoms.", "run_times": ["r²SCAN and HSE06 on the channel's crystal in our DFT code (8 atoms): 44 s on 16 vCPUs (Intel Xeon).", "melt, quench and vibrations of the glass with PET-MAD, 6 runs (101 atoms): 2,390 to 2,556 s each on 4 vCPUs (AMD EPYC).", "r²SCAN relaxation of the glass in our DFT code, 6 runs (101 atoms): 159 to 736 s each on 16 vCPUs (AMD EPYC, Intel Xeon).", "levels of the glass in our DFT code, once with HSE06 and twice with dielectric-dependent PBE0, 6 runs (101 atoms): 459 to 633 s each on 16 vCPUs (AMD EPYC, Intel Xeon).", "melt and quench of the insulator on the channel with PET-MAD, 10 runs (227 atoms): 548 to 1,308 s each on 16 vCPUs (AMD EPYC, Intel Xeon).", "r²SCAN relaxation of the stack in our DFT code, 10 runs (227 atoms): 321 to 969 s each on 16 vCPUs (AMD EPYC, Intel Xeon)."]}